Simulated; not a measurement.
{"step": "MoOF4* + Al* → MoOF3* + AlF*", "covered_by": "Al*, 16 in the cell, or 14.3 a nm²", "face": "Mo(110)", "about": "Part of a network of reactions for the thermal atomic layer deposition of Mo on itself. The slab was cut from the crystal at rev-vdW-DF2's lattice (a = 3.149 Å), and is 6.7 Å thick, with its lowest 50% of atoms held. In rev-vdW-DF2's tests of this slab with Cl, CO and an adatom, a finer k-mesh than the energies' moved an energy of adsorption by up to 0.03 eV (1.5%), a wider cell (where the site was the same) by 0.02 eV (0.8%), and more held layers by 0.02 eV (0.9%), where the percentages are of those energies' mean size. ", "method": "Plane-wave PAW DFT in our DFT code. rev-vdW-DF2 made the structures and vibrations, from starts that learned potentials proposed, and r²SCAN+rVV10, optB88-vdW and RPBE are single points on those structures. optB88-vdW is close kin to rev-vdW-DF2, so their agreement shows little. RPBE has no dispersion, so it binds large fragments too weakly, to the slab and to each other. A star marks what is adsorbed. Energies are electronic, with no zero-point energy unless they say so. PET-MAD ran with D3 dispersion. The slab is Mo64, with its lowest 32 atoms held, in a cell of 1.12 nm² by 25 Å, with a dipole correction. Its k-mesh is 2×2 shifted for structures and 3×3 for energies, which are extrapolated from a Gaussian smearing of 0.2 eV. Each energy had a search for lower electronic states. rev-vdW-DF2's also tested for a magnet, and the other methods have spin only where it found one. In a bond or a structure the slab's atoms are marked (s) and the layer's (l), and z is from the slab's highest atom under the layer alone. Atoms count as bonded within 1.22 times the sum of their covalent radii plus 0.1 Å, and hollows of different stacking aren't told apart. Wavenumbers are with the slab held still, so by the reduced mass the stretch of a bond to one of its atoms is too low, by up to about half where that atom is much the lighter. The layer is held still too, so the stretch of a heavy atom's bond to one of its light atoms can be several times too low. The layer serves as the surface. Its atoms stay near their places in the lowest arrangement found in which all touch the slab, and none of the slab's moves by over about 1.8 Å. Each energy is taken against that layer alone. Whatever the equation names is added to the whole layer. Whether such a layer would form, or last at a process's temperature, isn't tested here. Each reactant and product is at its lowest found, in a cell of its own with the whole layer.", "the_layer_alone_in_rev-vdW-DF2": {"copies_by_their_bonds": {"Al to 3 Mo": 16}, "contacts_of_bonding_length_between_copies": {"Al–Al": 48}}, "search": "The learned potential PET-MAD began 18 scans and 40 guesses with the bonds half made, and refined the lowest. Another search began from a low pose of MoOF4* that DFT had relaxed. DFT tried only the lowest few paths, and a lower one may exist. Moves between sites are taken to be faster than the step.", "known_errors": ["Against 15 barriers of small molecules on Ru, Rh, Ir and NiAl, derived from measurements (three are those of functionals that match molecular beams, one of them RPBE), the mean absolute error was 0.41 eV (46% of the mean size) in rev-vdW-DF2, 0.50 (55%) in r²SCAN+rVV10, 0.35 (39%) in optB88-vdW and 0.16 (18%) in RPBE. On average rev-vdW-DF2 put the 7 from the gas 0.56 eV (77%) too low, the 5 splittings on the surface 0.29 eV (31%) too low and the 3 recombinations 0.28 eV (22%) too high. In rev-vdW-DF2, 29 differences between them of over 0.2 eV (0.87 on average) were 58% off, and 86% had the right sign. So rev-vdW-DF2 missed our pass mark (0.2 eV and 25%, with differences under 50% off and 85% right in sign). RPBE met it. Trends between faces are barely tested. No measured case had a halogen, a precursor or a large ligand, or was on Mo or a silicide.", "In all 26 whole reactions that were checked against tabulated enthalpies (of metal halides, carbonyls and RuO₄), all four methods put the way from the gaseous precursor to the film too far uphill, by a mean 1.6 to 1.9 eV a molecule (47% to 57% of the mean size). Their spread doesn't show this error, and how it's shared among the steps is unknown.", "That check is of clean faces. Among spectators only two values were checked, water's binding among O on Ru and CO's barrier to burning among O on Rh (with 0.44 of a layer, against the measured 0.5), and the mean absolute error was 0.18 eV (20% of the mean size) in rev-vdW-DF2, 0.33 (37%) in r²SCAN+rVV10, 0.18 (21%) in optB88-vdW and 0.27 (30%) in RPBE. These are too few for a pass.", "A lower arrangement may exist. A fragment that is no step's reactant has seldom had such a start.", "Of 161 random states and tops on covered faces, a search twice as long from another seed found one lower by over 0.1 eV for 29 (18%), by 1.12 eV at most, and only a higher one for 25. It found one for 1 of the 2 that had none.", "In 14 random cases with no spin in the narrower cells, VASP's r²SCAN+rVV10 gave the saddles' heights over their two ends within 0.008 eV of this program's on average (1.0% of their mean size), and 0.04 eV at worst."], "outcome": "The top is a saddle that was converged on DFT's forces, with a negative curvature along its mode. DFT relaxations from its two sides gave the structures before and after it. Those could stop at 0.05 eV/Å, so either may be a shelf and no true minimum.", "top_above_the_reactants_eV": {"covered": {"rev-vdW-DF2": 0.55, "r²SCAN+rVV10": 1.03, "optB88-vdW": 0.62, "RPBE": 0.61, "range": "0.48 eV, 68% of their mean size (0.48 eV without RPBE)"}, "clean": {"rev-vdW-DF2": 0.19, "r²SCAN+rVV10": 0.26, "optB88-vdW": 0.19, "RPBE": 0.25}}, "rise_of_the_top_from_the_clean_face_eV": {"rev-vdW-DF2": 1.21, "r²SCAN+rVV10": 1.11, "optB88-vdW": 1.1, "RPBE": 0.84, "range": "0.37 eV, 35% of their mean size (0.11 eV without RPBE)", "signs": "agree"}, "rates": {"about": "By transition-state theory, at kT/h over the highest in free energy of the top and the two sides, with no tunnelling, diffusion or count of equivalent paths. Where two fragments meet, a constant is per site, and is to be multiplied by both coverages. The adsorbate's atoms vibrate harmonically on a rigid slab, with imaginary modes and those under 50 cm⁻¹ raised to that, which understates the entropy of what is loosely bound. They leave out the layer's own vibrations and the entropy of its arrangements. The products apart have no energy here, so no rise to them is counted.", "°C": [200, 300, 400], "forward": {"rev-vdW-DF2_zero_point_change_to_the_top_eV": -0.01, "rev-vdW-DF2_prefactor_over_the_top_at_300_°C_per_s": "7.2e+12", "log10_rate_constant_per_s": {"rev-vdW-DF2": [7.1, 8.1, 8.8], "r²SCAN+rVV10": [1.9, 3.9, 5.2], "optB88-vdW": [6.3, 7.4, 8.2], "RPBE": [6.5, 7.6, 8.4], "range": [5.2, 4.2, 3.6], "range_without_RPBE": [5.2, 4.2, 3.6]}}}, "in_rev-vdW-DF2": {"apart": {"MoOF4*": "Mo to 2 Al; F to 1 Al (×3); O to 2 Al", "Al*": "Al to 4 Al"}, "along_the_path": {"before": {"eV_against_the_top_on_the_structures_mesh": 0.0, "parting_Mo1–F2_Å": 2.35, "forming_F2–Al7_Å": 2.9, "bonded": "Mo to 4 Al; F to 1 Al (×3); O to 1 Al; Al to 4 Al"}, "top": {"eV_against_the_top_on_the_structures_mesh": 0.0, "parting_Mo1–F2_Å": 2.49, "forming_F2–Al7_Å": 2.76, "bonded": "Mo to 4 Al; F to 1 Al (×3); O to 1 Al; Al to 4 Al"}, "after": {"eV_against_the_top_on_the_structures_mesh": -0.71, "parting_Mo1–F2_Å": 3.8, "forming_F2–Al7_Å": 1.9, "bonded": "Mo to 4 Al; F to 1 Al (×3); O to 1 Al; Al to 3 Al"}}, "at_the_top": {"bonds_to_the_slab_Å": {"Mo1–Al(l)": [2.5, 2.85, 2.93, 3.23], "F2–Al(l)": [1.81], "F4–Al(l)": [1.81], "F5–Al(l)": [1.79], "O6–Al(l)": [1.81], "Al7–Al(l)": [2.55, 2.67, 2.72, 2.75]}, "own_bonds_Å": {"Mo1–F2": 2.49, "Mo1–F3": 1.87, "Mo1–F4": 2.18, "Mo1–F5": 2.27, "Mo1–O6": 1.81}, "bader_charge_e": -3.08, "bader_charges_e": {"Mo1": 1.08, "F2": -0.89, "F3": -0.59, "F4": -0.85, "F5": -0.86, "O6": -1.22, "Al7": 0.25}, "work_function_eV": {"the_layer_alone": 4.59, "with_it": 4.99}, "wavenumbers_cm-1": "57 65 76 99 103 148 165 182 186 197 218 227 255 291 325 394 412 426 465 628 703", "structure_Å": "Mo1 0.00 0.00 4.19; F2 -0.10 2.48 4.08; F3 0.98 0.64 5.65; F4 -2.01 0.82 3.99; F5 1.73 -1.46 4.05; O6 -0.91 -1.54 3.90; Al7 1.10 4.97 4.10; Al(l) 0.98 0.79 2.04; Al(l) 1.90 -1.79 2.30; Al(l) -1.82 0.91 2.20; Al(l) -0.94 -1.83 2.10; Al(l) -0.05 3.23 2.43; Al(l) 2.65 3.65 2.24; Al(l) 1.97 6.35 2.13; Al(l) -0.78 5.83 2.33"}}, "notes": ["The equation's Al* is a further atom on the whole layer, which is often bound more weakly than the layer's own, and its coverage isn't the layer's. Handing the same piece to the layer's own atoms is another step, the plain splitting."], "doubts": ["Some of these results are doubtful; see the notes after them."], "notes_on_the_results": {"doubts": ["In rev-vdW-DF2 3 of 5 starts of MoOF4* didn't stay as they were. The lowest of those became MoOF3* + F*, 0.70 eV below the given state, which may be short-lived.", "On PET-MAD 34 of 112 starts of MoOF4* broke up, so it may split as it lands. Its state is only the lowest that stayed whole.", "On PET-MAD 55 of 112 starts of MoOF4* on the clean face broke up, so it may split as it lands. Its state is only the lowest that stayed whole.", "On a rigid slab the saddle has no imaginary mode, so its lowest one is left out of the rates."]}, "run_times": ["a search for a fragment's layers with the learned potential PET-MAD (82 atoms): 610 s on 16 vCPUs (AMD EPYC).", "anneals by molecular dynamics, and relaxations with a learned potential, and not DFT (80 atoms): 119 s on one shared H100.", "relaxations with a learned potential, and not DFT (80 atoms): 1 s on one shared H100.", "rev-vdW-DF2 relaxation of a slab in our DFT code, 3 runs (80 atoms): 33 to 112 s each on 16 vCPUs (AMD EPYC, Intel Xeon).", "rev-vdW-DF2 single point on a slab in our DFT code, with a search for lower electronic states, 4 runs (80 to 87 atoms): 21 to 373 s each on 16 vCPUs (AMD EPYC).", "a search for a fragment's poses with the learned potential PET-MAD (86 atoms): 1,491 s on 16 vCPUs (Intel Xeon).", "a search for a step's saddles with the learned potential PET-MAD, 2 runs (87 atoms): 1,393 to 2,111 s each on 16 vCPUs (AMD EPYC, Intel Xeon).", "rev-vdW-DF2 search for a saddle and its ends in our DFT code, with the learned potential PET-MAD choosing the steps, 2 runs (87 atoms): 1,696 to 2,315 s each on 16 vCPUs (AMD EPYC).", "r²SCAN+rVV10 single point on a slab in our DFT code, with a search for lower electronic states, 2 runs (80 to 87 atoms): 193 to 731 s each on 16 vCPUs (AMD EPYC, Intel Xeon).", "optB88-vdW single point on a slab in our DFT code, with a search for lower electronic states, 2 runs (80 to 87 atoms): 53 to 147 s each on 16 vCPUs (AMD EPYC, Intel Xeon).", "RPBE single point on a slab in our DFT code, with a search for lower electronic states, 2 runs (80 to 87 atoms): 50 s each on 16 vCPUs (AMD EPYC).", "rev-vdW-DF2 force constants of an adsorbate by finite differences in our DFT code, 2 runs (87 atoms): 371 to 377 s each on 16 vCPUs (AMD EPYC, Intel Xeon)."]}